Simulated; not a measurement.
{"formula": "CuSO4", "space_group": "C2/c", "property": "magnetic ground state among collinear orders", "method": {"name": "r²SCAN", "program": "dft", "known_error": "On insulators without a U in our tests, it told rightly whether a magnet has a net moment or is an antiferromagnet in 124 of 135, missed measured ordered moments by 0.4 μB on average, and gave an order to 9 of 22 that really have none. Its competing phases and elements may have used any of our builds. Put on one zero, their energies agreed within 0.13 meV per atom in nine of ten, but about one magnetic run in fifty ended in another state."}, "notes": ["The moments are spins alone, and a site's is that within a sphere whose radius is about 0.4 of its atom's shortest bond.", "A label such as O1 counts that element's sites, in the structure's order."], "caution": "Some of these results are doubtful; see the notes after them.", "structure": {"cell": {"a": 7.618, "b": 5.432, "c": 7.477, "beta": 97.14}, "sites": [["Cu", "4c", 0.25, 0.25, 0], ["S", "4e", 0, 0.0881, 0.25], ["O", "8f", 0.0219, 0.243, 0.091], ["O", "8f", 0.1623, 0.0637, 0.7871]], "relaxed_in": "r²SCAN", "starting_structure": "a calculated one from the Alexandria database"}, "values": {"magnetic_order": "antiferromagnetic", "kind_of_order_is_decided_in_this_method": true, "net_moment_μB_per_formula_unit": 0.0, "site_moments_μB": {"Cu": [0.7, -0.7], "O1": [0.04, -0.04], "O2": [0.05, -0.05]}, "list_of_orders": [{"order": "the ground state's order (spins opposed in all of the Cu–Cu pairs at 4.62 Å, none at 4.68 Å and all at 4.99 Å)", "energy_meV_per_magnetic_atom": -2.1}, {"order": "spins opposed in half of the Cu–Cu pairs at 4.62 Å, none at 4.68 Å and half at 4.99 Å", "energy_meV_per_magnetic_atom": -1.1}, {"order": "spins opposed in all of the Cu–Cu pairs at 4.62 Å, all at 4.68 Å and none at 4.99 Å", "energy_meV_per_magnetic_atom": -0.9}, {"order": "spins opposed in half of the Cu–Cu pairs at 4.62 Å, half at 4.68 Å and all at 4.99 Å", "energy_meV_per_magnetic_atom": -0.7}, {"order": "parallel spins", "energy_meV_per_magnetic_atom": 0}]}, "ground_state": {"method": "r²SCAN", "program": "dft", "energy_above_hull_meV_per_atom": 6}, "notes_on_the_results": {"notes": ["By their coarse meshes of k-points, the list's energies can be several meV off.", "The crystal lies 6 meV per atom above another structure of this formula, a measured one (COD 9009830) in space group Pnma.", "Spins are opposed in all of the Cu–Cu pairs at 4.62 Å and in none at 4.68 Å. The spins form alternating (001) layers, 3.7 Å apart.", "This is the lowest state found from nine collinear starts. The list's distances and energies, per Cu, are from rougher runs with fewer k-points, on the structure relaxed from parallel spins. With the full k-points, and relaxed only where that promised a gain, this state lies 2.1 meV per Cu below parallel spins. Relaxing this order promised next to no gain, so its structure is the one to which the parallel start relaxed. The list leaves out further states, from +0.5 up.", "Without a U, the gap in r²SCAN of a compound with moments on an open d shell can be several times too narrow."]}}